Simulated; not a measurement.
{"formula": "PdS2Cl6", "space_group": "P-1", "property": "band gap", "method": {"name": "HSE06, without phonons or spin–orbit coupling, but for the values that name the coupling", "program": "dft", "known_error": ""}, "notes": ["If this gap lies between the filled and the empty d levels of Pd, excitations within that shell can absorb light far below it.", "HSE06's band edges were sought on its k-mesh, at points where the ground state's bands lie at or near their edges, and where its own levels pointed to a narrower gap. So a place that symmetry doesn't fix is usually taken from those bands, and is only rough.", "Coordinates of k are in the reciprocal axes of the conventional cell."], "values": {"band_gap_eV": 2.83, "gap_type": "indirect, but nearly direct", "valence_top_at": "zone-boundary point k = (0, 0.5, 0)", "conduction_bottom_at": "zone-boundary point k = (0.5, −0.5, 0)", "least_direct_gap_eV": 2.85, "least_direct_gap_at": "near k = (−0.02, 0.11, 0.01)", "band_gap_with_spin_orbit_eV": 2.82}, "structure": {"cell": {"a": 4.2, "b": 6.851, "c": 8.141, "alpha": 104.19, "beta": 98.56, "gamma": 92.92}, "sites": [["Pd", "1a", 0, 0, 0], ["S", "2i", 0.3184, 0.2354, 0.2194], ["Cl", "2i", 0.0907, 0.4904, 0.2154], ["Cl", "2i", 0.2529, 0.1934, 0.45], ["Cl", "2i", 0.3058, 0.1473, 0.8395]], "relaxed_in": "r²SCAN+rVV10", "starting_structure": "a measured one from the Crystallography Open Database"}, "ground_state": {"method": "r²SCAN+rVV10", "program": "dft", "energy_above_hull_meV_per_atom": 4, "band_gap_eV": 1.68, "magnetic_order": "none"}, "notes_on_the_results": {"notes": ["The gap with spin–orbit coupling is HSE06's, less the 0.01 eV that the coupling takes from the gap in r²SCAN on this structure."]}, "run_times": {"this_property": ["HSE06 single point with band energies (9 atoms, 54 k-points, bands at 10 k-points): 16 s on 16 vCPUs (AMD EPYC).", "r²SCAN single point (9 atoms, 54 k-points): 9 s on 4 vCPUs (AMD EPYC).", "r²SCAN single point (9 atoms, 180 k-points): 8 s on 16 vCPUs (AMD EPYC).", "r²SCAN single point with band energies, 2 runs (9 atoms, 54 k-points): 8 s (bands at 82 k-points) and 9 s (bands at 179 k-points) on 16 vCPUs (AMD EPYC).", "r²SCAN single point with band energies (9 atoms, 54 k-points, bands at 15 k-points): 9 s on 4 vCPUs (AMD EPYC).", "r²SCAN+SOC single point with band energies (9 atoms, 54 k-points, with a search for the band edges over many further k-points): 9 s on 16 vCPUs (AMD EPYC).", "Together these used 15 vCPU-minutes.", "Of these, the runs added for a study of the band edges with spin–orbit coupling (methods run: r²SCAN, r²SCAN+SOC) used 10 vCPU-minutes.", "A calculation may also rest on runs that weren't added for it."]}}